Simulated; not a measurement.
{"formula": "Cd0.5Mg0.5SiAs2", "space_group": "I-42d", "property": "random alloy", "of": {"alloy": "Cd1-xMgxSiAs2", "x": 0.5}, "method": {"name": "r²SCAN on a special quasirandom cell of 112 atoms, at 0 K and without the entropy of mixing; the gap is HSE06's without spin–orbit coupling, self-consistent on one k-point, plus what a dense mesh adds in the end members, and with degenerate band edges averaged", "program": "The DFT code, and icet 4.0 for the arrangement", "known_error": "In our tests on 14 alloys of tetrahedral semiconductors, the gap (with spin–orbit coupling, where that was calculated) was on average 0.2 eV narrower than the measured one (mostly at low temperature); outside the nitrides the bowing was on average 0.1 eV off, and usually too small; and six alloys' interaction parameters lay on average 0.03 eV from those fitted to phase diagrams, usually above."}, "notes": ["The gap with spin–orbit coupling is HSE06's, less the 0.04 eV that the coupling takes from the end members' gaps in r²SCAN, in proportion.", "The distances are means over each shared site's 4 nearest atoms.", "The formation energy is relative to hcp Mg, hcp Cd, diamond Si and black As (not its usual form)."], "structure": {"cell": {"a": 5.914, "c": 10.822}, "sites": [[{"Cd": 0.5, "Mg": 0.5}, "4a", 0, 0, 0], ["Si", "4b", 0, 0, 0.5], ["As", "8d", 0.2886, 0.25, 0.125]], "relaxed_in": "r²SCAN", "starting_structure": "one between the relaxed CdSiAs2 and MgSiAs2, both begun in the structure of CdSiAs2, which is a calculated one from the Materials Project"}, "values": {"band_gap_eV": 1.76, "band_gap_with_spin_orbit_eV": 1.72, "gap_type": "direct", "valence_top_at": "Γ", "conduction_bottom_at": "Γ", "bowing_at_this_x_eV": 0.1, "end_members_gaps_in_this_structure_eV": {"CdSiAs2": 1.43, "MgSiAs2": 1.81}, "mixing_energy_meV_per_atom": -0.6, "interaction_parameter_eV_per_shared_site": -0.01, "formation_energy_eV_per_atom": -0.313, "density_g_per_cm3": 4.32, "volume_Å3_per_atom": 23.66, "volume_above_vegards_law_percent": 0.0, "mean_nearest_neighbour_distances_Å": {"Cd–As": 2.65, "Mg–As": 2.62}}, "ground_state": {"method": "r²SCAN", "program": "dft", "energy_above_hull_meV_per_atom": 0}, "notes_on_the_results": {"notes": ["Two conduction states at Γ cross in this series. One is zinc blende's s-like state, which is the lower of the two in CdSiAs2. The cations' order folds the other to Γ from zinc blende's zone boundary, and it's the lower in MgSiAs2, whose least gap needn't be at Γ. This cell's edge is the folded one, by an unfolding of its semilocal levels onto zinc blende, with the shift that HSE06 gives them in the end members. So its gap at Γ is direct only by folding, and probably absorbs light weakly. The bowing is taken between the end members' HSE06 gaps to that same state, which are 1.77 eV in CdSiAs2 and 1.81 in MgSiAs2.", "The structure is the supercell's average, in CdSiAs2's symmetry, and the atoms lie up to 0.07 Å from its sites. A learned potential took the relaxation's first steps, and DFT finished it."]}, "run_times": {"this_property": ["r²SCAN single point, 2 runs (8 atoms): 17 s (200 k-points) and 18 s (75 k-points, spin-polarised) on 4 vCPUs (Intel Xeon).", "r²SCAN relaxation (8 atoms, 75 k-points, 5 steps): 21 s on 4 vCPUs (Intel Xeon).", "r²SCAN single point with band energies, 2 runs (8 atoms, 75 k-points): 10 s (bands at 14 k-points) and 20 s (bands at 49 k-points) on 4 vCPUs (Intel Xeon).", "The learned potential PET-MAD, first guess at the structure, which DFT may not use (8 atoms): 10 s on 4 vCPUs (AMD EPYC).", "r²SCAN single point, 4 runs (8 atoms): from 8 s (75 k-points, spin-polarised) to 25 s (200 k-points) on 4 vCPUs, summing to 69 s.", "r²SCAN relaxation (8 atoms, 75 k-points, 5 steps): 9 s on 4 vCPUs (Intel Xeon).", "r²SCAN relaxation (112 atoms, 2×2×2 k-mesh, 4 steps): 3.3 min on 16 vCPUs (Intel Xeon).", "r²SCAN single point with band energies, 4 runs (8 atoms): from 6 s (14 k-points, bands at 5 k-points) to 24 s (75 k-points, bands at 38 k-points) on 4 vCPUs (Intel Xeon), summing to 53 s.", "r²SCAN single point with band energies (112 atoms, 1 k-point, bands at 1 k-point): 68 s on 16 vCPUs (Intel Xeon).", "The learned potential PET-MAD, relaxations of the shaken end members, with the choice of their supercell (112 atoms): 31 s on 4 vCPUs (Intel Xeon).", "HSE06 single point with band energies, 4 runs (8 atoms, bands at 5 k-points): from 23 s to 45 s (both of those: 75 k-points) on 16 vCPUs (Intel Xeon), summing to 2.4 min.", "icet and the learned potential PET-MAD, search for a special quasirandom structure, and its relaxation to start DFT from (112 atoms): 91 s on 4 vCPUs (AMD EPYC).", "r²SCAN+SOC single point with band energies, 2 runs (8 atoms, 14 k-points, bands at 5 k-points): 21 to 24 s each on 4 vCPUs (Intel Xeon).", "HSE06 single point with unfolded bands (112 atoms, 1 k-point, bands at 1 k-point): 29 min on 32 vCPUs (Intel Xeon).", "HSE06 single point with unfolded bands, 2 runs (8 atoms, 14 k-points, bands at 2 k-points): 97 s to 1.9 min each on 16 vCPUs (Intel Xeon).", "r²SCAN single point with unfolded bands, 3 runs (bands at 2 k-points): from 10 s (8 atoms, 14 k-points) to 7.1 min (112 atoms, 1 k-point) on 16 vCPUs (Intel Xeon), summing to 7.8 min.", "Together these used 21 vCPU-hours.", "Its runs, timed or not, include those on its pure end members."]}}